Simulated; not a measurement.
{"formula": "CaGa", "space_group": "Pnma", "property": "electric field gradients and quadrupole couplings", "method": {"name": "r²SCAN", "program": "dft", "known_error": "In our tests on 74 crystals, 83 quadrupole couplings of various elements lay typically 10% from the measured ones, and within 25% four times in five, though small ones can be far off."}, "notes": ["The gradients are for atoms at rest. Vzz is the tensor's principal value of largest size. A coupling is the size of eQVzz/h, for the isotope's tabulated quadrupole moment Q (Stone, IAEA, INDC(NDS)-0833, 2021). A site's number counts its element's sites in the structure's order."], "caution": "Some of these results are doubtful; see the notes after them.", "values": {"sites": {"Ca1": {"Vzz_1e21_V_per_m2": 0.54, "asymmetry": 0.89, "isotope": "43Ca", "quadrupole_coupling_size_MHz": 0.529, "highest_NQR_line_MHz": 0.104}, "Ca2": {"Vzz_1e21_V_per_m2": 1.69, "asymmetry": 0.94, "isotope": "43Ca", "quadrupole_coupling_size_MHz": 1.67, "highest_NQR_line_MHz": 0.324}, "Ga1": {"Vzz_1e21_V_per_m2": 4.47, "asymmetry": 0.81, "Vzz_axis": "at 90° to its shortest bond (to Ga)", "isotope": "69Ga", "quadrupole_coupling_size_MHz": 18.5, "highest_NQR_line_MHz": 10.2}, "Ga2": {"Vzz_1e21_V_per_m2": 3.96, "asymmetry": 0.55, "Vzz_axis": "at 77° to its shortest bond (to Ga)", "isotope": "69Ga", "quadrupole_coupling_size_MHz": 16.4, "highest_NQR_line_MHz": 8.59}}}, "structure": {"cell": {"a": 16.302, "b": 4.29, "c": 6.017}, "sites": [["Ca", "4c", 0.035, 0.25, 0.2517], ["Ca", "4c", 0.2868, 0.25, 0.5086], ["Ga", "4c", 0.1124, 0.25, 0.7415], ["Ga", "4c", 0.3596, 0.25, 1.0161]], "relaxed_in": "r²SCAN", "starting_structure": "a calculated one from the Open Quantum Materials Database"}, "ground_state": {"method": "r²SCAN", "program": "dft", "energy_above_hull_meV_per_atom": 1, "magnetic_order": "none"}, "notes_on_the_results": {"notes": ["By Löwdin's projections, Ga1's p orbital along the axis of Vzz holds 0.86 electrons, and the two across it 0.87 each on average; Ga2's p orbital along the axis of Vzz holds 0.87 electrons, and the two across it 0.86 each on average. These counts move charge from anions to cations, so they compare only between sites with like neighbours, and to about 0.03 electron. In our tests an imbalance of under 0.2 electron followed the gradient poorly.", "At Ca1 and Ca2, a coarser mesh of k-points may change the gradient by up to a quarter, or by 0.04 × 10²¹ V/m² where it is small.", "Where the asymmetry is near 1, Vzz's sign and axis say little."]}, "run_times": {"this_property": ["r²SCAN single point with electric field gradients, 2 runs (16 atoms): 23 s (192 k-points) and 32 s (462 k-points) on 16 vCPUs (Intel Xeon).", "r²SCAN single point (16 atoms, 192 k-points): 24 s on 16 vCPUs (AMD EPYC).", "Together these used 21 vCPU-minutes."]}}